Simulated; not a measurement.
{"material": "amorphous SiO₂/largely crystalline HfO₂ with an oxide layer of 50% Al and 50% Mg", "family": "dipole layers between amorphous silica and largely crystalline hafnia", "design": {"dopant": "Al", "codopant": "Mg", "share": 50}, "added_cations_1e14_per_cm2": {"Al": 3.63, "Mg": 3.63}, "method": "Learned potentials made this structure. NEP89 quenched the two films, and PET-MAD relaxed them, and then, with every mass set to 25 u, melted the middle of the stack at 5000 K, held it at 3200 K for 4.5 ps, cooled it to 1400 K in 9 ps and then to 100 K, and relaxed it. r²SCAN at 500 eV (PAW, Γ point, dipole correction) then relaxed it for up to 12 steps, towards 0.12 eV/Å. Atoms tagged 0 stayed where the potentials put them, and those tagged 2 moved as one body. The undoped stacks' and crystalline oxides' values were calculated beforehand in the DFT code, with the same PAW files. A threshold shift is the vacuum step of a blank, which is the same stack with a layer of HfO₂, less this stack's.", "check_against_measurements": "This method missed its check: for six elements, differences between mean shifts were 0.32 V off, where 0.25 was allowed and predicting no change gives 0.44. That supports a large change's direction, and not its size. The other quantities are unchecked. Measured with Al alone, in other stacks: +40 mV for each 10¹⁴/cm² (Suarez-Segovia et al., IEEE Electron Device Letters), and +0.12 V for 0.56 nm of its oxide (Zheng et al., IEEE Transactions on Electron Devices, 2022).", "limits": "There is no silicon channel, gate metal or fixed charge, and the layer was put at the interface by hand. The potentials have no explicit long-range electrostatics. PET-MAD's energies favour large dipoles more than r²SCAN's do, so it probably exaggerates differences between layers. The slab's free faces can set its gap. The melt's height is fixed by an assumed volume for each oxide, which the added thickness mostly repeats.", "note": "This is one small glass. Its step scatters from glass to glass by 0.6 to 1.2 V, depending on the layer, so only the mean of many is a prediction. A state's shares are as the DFT code divides it among the atoms, and another division would give other shares.", "zero_of_the_shifts": "The blank only adds HfO₂ to HfO₂, which should shift nothing, yet its vacuum step lies 0.26 ± 0.05 V from that of the stack with no layer, for an unknown cause. So the zero of these shifts is unsure by about that much, and those from the blank were mostly more negative than the measured ones.", "threshold_shift_of_all_cells_V": {"mean": -0.264, "standard_error": 0.083, "cells": 128, "mean_from_the_stack_with_no_layer": 0.0}, "r2SCAN": {"vacuum_step_hafnia_less_silica_eV": 0.232, "slab_gap_eV": 3.661, "highest_filled_state_shares": {"O": 0.95, "Si": 0.02, "Hf": 0.01, "Mg": 0.02, "Al": 0.0}, "lowest_empty_state_shares": {"O": 0.67, "Si": 0.32, "Hf": 0.0, "Mg": 0.01, "Al": 0.0}, "threshold_shift_V": -2.023, "largest_force_left_eV_per_angstrom": 0.084, "dopants": {"Al": {"effective_coordination_number": 3.87, "oxygen_bond_angstrom": 1.774, "share_of_its_oxygens_on_Si": 0.42, "share_of_its_oxygens_on_Hf": 0.33}, "Mg": {"effective_coordination_number": 4.07, "oxygen_bond_angstrom": 1.986, "share_of_its_oxygens_on_Si": 0.44, "share_of_its_oxygens_on_Hf": 0.44}}, "Si_O_Si_bridges": 40, "oxygens_on_one_Si": 15, "O_O_bonds": 0}, "structure_from_the_learned_potentials": {"cell_angstrom": [10.5, 10.5, 28.0], "elements": "O O Si O Si O Si O O O O Si O Si O O Si O O O O O O Si O O O O Si O O O Si Si Si O O Si O O Si O Si O O Si Si O O Si O Si Si O Si Si O O O O O O O O O O O Si O O Si Si Hf O O Hf O Hf Hf O O O O O O Hf O Hf O O O O O Hf Hf O Hf Hf O O Hf Hf O O Hf Hf Hf O O Hf O Hf O O O O O O Hf Hf O O O Hf O Hf O O O O O O O O O O O O Hf O O O Hf Hf O Mg Mg O O Al Al Mg O O O O Al O O Mg O Al", "tags": "111000110001001010101111110011110111101001001100010100001011100110110101222222112212222211212222122111211211212111222212121211211121111121121121111111111111111111", "positions_angstrom": [[7.292, 3.124, 10.346], [3.199, 5.515, 9.886], [2.408, 7.865, 12.726], [10.055, 2.446, 8.843], [4.059, 4.326, 5.893], [10.076, 6.903, 7.684], [3.361, 5.474, 11.514], [9.354, 9.906, 12.654], [9.13, 8.247, 5.806], [6.52, 6.773, 7.648], [8.006, 0.011, 5.738], [6.024, 7.095, 11.492], [5.602, 4.932, 5.827], [1.937, 6.441, 5.585], [0.792, 7.372, 9.603], [5.473, 0.71, 6.475], [5.218, 3.582, 15.096], [7.048, 4.171, 7.88], [7.138, 5.933, 11.588], [9.766, 10.467, 7.591], [8.785, 0.5, 10.07], [5.868, 7.844, 10.01], [6.374, 8.224, 12.608], [3.819, 1.671, 9.17], [3.107, 3.018, 9.623], [9.55, 5.28, 9.764], [3.003, 5.303, 5.047], [2.064, 6.485, 7.21], [10.474, 9.048, 11.828], [6.472, 0.732, 17.271], [1.164, 4.384, 8.604], [3.422, 4.033, 12.186], [3.913, 1.186, 6.319], [9.652, 6.919, 9.764], [6.743, 2.94, 8.917], [4.745, 9.945, 13.943], [2.176, 6.331, 12.269], [9.46, 9.825, 6.101], [9.207, 7.35, 14.24], [7.665, 1.368, 7.932], [1.809, 9.397, 5.842], [8.326, 7.694, 9.22], [6.841, 5.403, 6.824], [6.835, 9.361, 7.851], [9.651, 7.693, 11.281], [10.49, 3.872, 9.624], [6.793, 7.977, 8.706], [0.389, 10.054, 5.317], [3.007, 0.001, 5.61], [3.622, 9.328, 14.98], [3.948, 2.685, 5.6], [2.761, 4.386, 8.811], [1.074, 7.456, 8.045], [0.328, 6.162, 5.28], [9.141, 1.09, 8.607], [9.542, 6.713, 6.158], [2.522, 0.849, 12.395], [3.537, 4.511, 7.373], [5.365, 2.106, 8.845], [3.19, 7.864, 14.164], [0.459, 3.505, 11.086], [3.166, 1.264, 7.765], [1.465, 8.93, 7.405], [0.943, 9.914, 10.831], [4.627, 6.396, 11.857], [2.218, 7.992, 5.08], [3.153, 8.834, 11.661], [6.271, 9.703, 13.386], [8.254, 5.712, 6.044], [3.517, 0.389, 10.084], [6.946, 0.243, 6.981], [2.528, 10.28, 11.23], [9.879, 8.835, 22.516], [2.875, 2.337, 20.947], [8.124, 4.741, 22.943], [8.127, 0.927, 21.428], [9.873, 2.34, 20.944], [4.626, 0.927, 21.431], [4.55, 4.949, 17.577], [8.123, 1.104, 19.23], [2.875, 7.585, 20.931], [1.127, 9.979, 22.948], [9.992, 9.815, 18.384], [8.13, 9.984, 22.948], [9.877, 5.058, 21.128], [6.377, 8.836, 22.52], [6.375, 10.312, 21.138], [1.128, 6.173, 21.411], [8.74, 4.851, 15.734], [10.242, 4.24, 18.198], [4.623, 9.983, 22.953], [1.16, 6.584, 19.247], [9.882, 7.586, 20.928], [2.877, 3.591, 22.529], [6.376, 3.594, 22.524], [8.124, 2.298, 22.9], [2.964, 2.289, 18.812], [9.875, 3.592, 22.526], [9.878, 10.312, 21.132], [6.245, 3.732, 13.914], [8.372, 10.458, 17.26], [8.318, 5.215, 17.539], [4.628, 2.296, 22.904], [6.379, 6.034, 17.467], [6.335, 7.55, 18.828], [1.127, 0.926, 21.426], [9.746, 2.412, 18.816], [3.015, 6.447, 17.21], [1.126, 7.537, 22.886], [9.849, 7.912, 18.818], [1.127, 4.735, 22.944], [1.121, 5.453, 17.446], [7.876, 3.536, 18.559], [4.765, 8.833, 18.887], [6.377, 5.059, 21.123], [8.129, 7.543, 22.882], [6.372, 2.338, 20.944], [2.878, 5.056, 21.13], [3.057, 7.781, 18.762], [8.127, 6.176, 21.409], [9.538, 4.963, 13.131], [4.628, 4.74, 22.944], [8.203, 6.519, 19.333], [2.876, 8.834, 22.518], [2.532, 3.972, 17.749], [1.056, 10.439, 16.869], [1.122, 2.292, 22.901], [4.577, 6.297, 19.282], [9.912, 1.45, 17.099], [7.344, 9.598, 14.614], [6.379, 7.588, 20.93], [1.637, 8.824, 17.899], [4.344, 4.968, 15.461], [2.804, 0.916, 17.396], [1.032, 5.69, 15.418], [4.722, 3.55, 19.002], [4.63, 7.542, 22.882], [4.281, 8.929, 16.358], [6.3, 2.257, 18.612], [2.876, 10.31, 21.135], [9.868, 6.688, 17.286], [4.638, 1.078, 19.293], [4.627, 6.174, 21.409], [2.752, 2.55, 13.317], [7.795, 8.685, 18.053], [2.926, 6.222, 15.191], [7.296, 3.818, 12.31], [2.189, 10.069, 15.187], [4.045, 2.479, 14.778], [10.193, 3.386, 12.679], [9.007, 9.079, 14.394], [8.628, 6.58, 12.573], [6.742, 0.313, 12.313], [9.761, 9.782, 15.788], [0.964, 2.98, 13.799], [5.724, 3.359, 16.69], [8.339, 0.807, 11.786], [8.782, 2.354, 12.468], [1.087, 1.574, 19.32], [4.644, 10.376, 17.601], [0.941, 8.479, 12.994], [9.86, 5.732, 14.735]]}, "structure_after_r2SCAN": {"cell_angstrom": [10.5, 10.5, 28.0], "elements": "O O Si O Si O Si O O O O Si O Si O O Si O O O O O O Si O O O O Si O O O Si Si Si O O Si O O Si O Si O O Si Si O O Si O Si Si O Si Si O O O O O O O O O O O Si O O Si Si Hf O O Hf O Hf Hf O O O O O O Hf O Hf O O O O O Hf Hf O Hf Hf O O Hf Hf O O Hf Hf Hf O O Hf O Hf O O O O O O Hf Hf O O O Hf O Hf O O O O O O O O O O O O Hf O O O Hf Hf O Mg Mg O O Al Al Mg O O O O Al O O Mg O Al", "tags": "111000110001001010101111110011110111101001001100010100001011100110110101222222112212222211212222122111211211212111222212121211211121111121121121111111111111111111", "positions_angstrom": [[7.32, 3.108, 10.31], [3.217, 5.515, 9.894], [2.488, 7.938, 12.684], [10.055, 2.446, 8.843], [4.059, 4.326, 5.893], [10.076, 6.903, 7.684], [3.419, 5.477, 11.525], [9.469, 10.006, 12.607], [9.13, 8.247, 5.806], [6.52, 6.773, 7.648], [8.006, 0.011, 5.738], [6.086, 7.108, 11.462], [5.602, 4.932, 5.827], [1.937, 6.441, 5.585], [0.793, 7.365, 9.602], [5.473, 0.71, 6.475], [5.409, 3.746, 15.0], [7.048, 4.171, 7.88], [7.236, 5.979, 11.517], [9.766, 10.467, 7.591], [8.832, 0.496, 10.059], [5.854, 7.856, 9.993], [6.474, 8.25, 12.552], [3.837, 1.687, 9.154], [3.106, 3.018, 9.613], [9.555, 5.281, 9.747], [3.003, 5.303, 5.047], [2.064, 6.485, 7.21], [10.536, 9.101, 11.767], [6.73, 0.995, 17.14], [1.173, 4.386, 8.572], [3.466, 4.028, 12.18], [3.913, 1.186, 6.319], [9.646, 6.923, 9.789], [6.759, 2.928, 8.89], [4.857, 10.08, 13.753], [2.287, 6.379, 12.301], [9.46, 9.825, 6.101], [9.352, 7.496, 14.213], [7.665, 1.368, 7.932], [1.809, 9.397, 5.842], [8.327, 7.693, 9.212], [6.841, 5.403, 6.824], [6.835, 9.361, 7.851], [9.662, 7.758, 11.269], [10.506, 3.885, 9.61], [6.793, 7.977, 8.706], [0.389, 10.054, 5.317], [3.007, 0.001, 5.61], [3.754, 9.541, 14.846], [3.948, 2.685, 5.6], [2.765, 4.393, 8.816], [1.074, 7.456, 8.045], [0.328, 6.162, 5.28], [9.141, 1.09, 8.607], [9.542, 6.713, 6.158], [2.579, 0.916, 12.296], [3.537, 4.511, 7.373], [5.368, 2.14, 8.799], [3.286, 8.049, 14.103], [0.534, 3.55, 11.058], [3.166, 1.264, 7.765], [1.465, 8.93, 7.405], [1.007, 9.947, 10.751], [4.718, 6.369, 11.844], [2.218, 7.992, 5.08], [3.215, 8.858, 11.572], [6.388, 9.771, 13.269], [8.254, 5.712, 6.044], [3.61, 0.38, 10.04], [6.946, 0.243, 6.981], [2.586, 10.31, 11.17], [10.152, 9.143, 22.376], [3.149, 2.645, 20.807], [8.398, 5.049, 22.802], [8.401, 1.235, 21.287], [10.147, 2.648, 20.804], [4.9, 1.235, 21.29], [4.818, 5.214, 17.457], [8.394, 1.378, 19.09], [3.149, 7.893, 20.79], [1.4, 10.287, 22.808], [10.266, 10.09, 18.274], [8.404, 10.292, 22.808], [10.151, 5.366, 20.988], [6.651, 9.144, 22.38], [6.649, 10.62, 20.998], [1.402, 6.481, 21.27], [9.004, 5.01, 15.666], [10.509, 4.514, 18.109], [4.897, 10.291, 22.813], [1.433, 6.864, 19.107], [10.156, 7.894, 20.788], [3.151, 3.899, 22.388], [6.65, 3.902, 22.384], [8.398, 2.606, 22.76], [3.228, 2.558, 18.673], [10.149, 3.9, 22.386], [10.152, 10.62, 20.992], [6.423, 3.849, 13.802], [8.625, 10.737, 17.175], [8.58, 5.477, 17.445], [4.902, 2.604, 22.764], [6.65, 6.294, 17.338], [6.604, 7.828, 18.691], [1.401, 1.234, 21.286], [10.017, 2.684, 18.693], [3.273, 6.702, 17.062], [1.4, 7.845, 22.746], [10.136, 8.175, 18.677], [1.401, 5.043, 22.804], [1.381, 5.707, 17.338], [8.142, 3.799, 18.446], [5.038, 9.107, 18.712], [6.65, 5.367, 20.982], [8.403, 7.851, 22.742], [6.646, 2.646, 20.803], [3.152, 5.364, 20.99], [3.326, 8.056, 18.611], [8.401, 6.484, 21.268], [9.71, 5.11, 13.065], [4.902, 5.048, 22.804], [8.482, 6.804, 19.196], [3.15, 9.142, 22.378], [2.799, 4.235, 17.619], [1.282, 10.723, 16.769], [1.396, 2.6, 22.761], [4.84, 6.584, 19.135], [10.2, 1.718, 16.972], [7.449, 9.678, 14.492], [6.652, 7.896, 20.79], [1.886, 9.08, 17.754], [4.596, 5.166, 15.33], [3.041, 1.18, 17.254], [1.265, 5.865, 15.297], [4.991, 3.836, 18.885], [4.904, 7.85, 22.742], [4.45, 9.197, 16.215], [6.558, 2.531, 18.48], [3.15, 10.618, 20.994], [10.138, 6.947, 17.146], [4.897, 1.355, 19.14], [4.901, 6.482, 21.269], [2.846, 2.547, 13.352], [8.065, 8.952, 17.916], [3.153, 6.366, 15.071], [7.415, 3.869, 12.191], [2.368, 10.371, 15.014], [4.228, 2.636, 14.736], [10.304, 3.488, 12.674], [9.133, 9.223, 14.356], [8.62, 6.683, 12.633], [6.854, 0.366, 12.186], [9.919, 10.027, 15.669], [1.065, 3.044, 13.795], [5.955, 3.574, 16.582], [8.458, 0.884, 11.763], [8.902, 2.444, 12.417], [1.36, 1.835, 19.182], [4.898, 10.653, 17.432], [1.02, 8.542, 12.921], [10.093, 5.898, 14.652]]}, "run_times": ["melt and quench of 2 cells with the learned potential PET-MAD, 64 runs (162 atoms): 2,383 to 5,736 s each on 4 vCPUs (AMD EPYC, Intel Xeon).", "r²SCAN relaxation, 128 runs (162 atoms): 90 to 1,083 s each on 16 vCPUs (AMD EPYC, Intel Xeon).", "HSE06 single point, 4 runs (162 atoms): 473 to 665 s each on 16 vCPUs (AMD EPYC, Intel Xeon)."]}